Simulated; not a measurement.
{"formula": "La3Ag2Al4", "space_group": "C2/m", "property": "relaxed structure and formation energy", "method": {"name": "r²SCAN", "program": "dft", "known_error": "On alloys and other crystals with few anions or none in our tests, it missed measured formation enthalpies by 0.05 eV per atom and volumes by 1.5% on average. Its competing phases and elements may have used any of our builds. Put on one zero, their energies agreed within 0.13 meV per atom in nine of ten, but about one magnetic run in fifty ended in another state."}, "notes": ["The hull is built from a list of measured and predicted phases of these elements, in the same method. Most of those were relaxed by a learned potential and then loosely by DFT, which in a few left the potential's cell as it was.", "In our tests the cohesive energies of 22 transition metals missed by 0.4 eV per atom on average, and a compound carries its elements' errors in proportion.", "The states at the Fermi level are averaged over about 0.1 eV.", "A label such as La1 counts that element's sites, in the structure's order.", "The formation energy is relative to double hcp La, fcc Ag and fcc Al.", "Our list of phases has no other structure of this formula, so none was compared."], "caution": "Some of these results are doubtful; see the notes after them.", "values": {"formation_energy_eV_per_atom": -0.444, "energy_above_hull_meV_per_atom": 29, "cohesive_energy_eV_per_atom": 3.99, "band_gap_eV": 0.0, "states_at_fermi_level_per_eV_per_atom": 0.6, "unenhanced_sommerfeld_coefficient_mJ_per_K2_per_mol_of_atoms": 1.41, "density_g_per_cm3": 5.59, "volume_Å3_per_atom": 24.46, "magnetic_order": "none", "dimensions_of_bonding": 3, "is_polar": false, "nearest_neighbours_Å": {"Al–Al": 2.69, "Ag–Al": 2.75, "La–Al": 3.14}, "neighbours": {"La1": "8 Al (2 at 3.14, 2 at 3.26 and 4 at 3.47 Å), 4 Ag at 3.22 Å and 2 La at 3.77 Å", "La2": "8 Al at 3.22 to 3.55 Å, 4 Ag (1 at 3.22, 2 at 3.37 and 1 at 3.42 Å) and 2 La at 3.77 and 3.89 Å", "Ag": "3 Al (2 at 2.75 and 1 at 2.79 Å) and 6 La (3 at 3.22, 2 at 3.37 and 1 at 3.42 Å)", "Al1": "2 Al at 2.69 and 3.19 Å, 2 Ag at 2.75 Å and 6 La at 3.14 to 3.49 Å", "Al2": "3 Al (2 at 2.77 and 1 at 3.19 Å), 1 Ag at 2.79 Å and 6 La at 3.25 to 3.55 Å"}, "lowest_mixture_of_other_formulas": [{"formula": "LaAgAl", "space_group": "Imm2", "share_of_atoms": 0.667, "formation_energy_eV_per_atom": -0.439, "structure_is_by_analogy": true}, {"formula": "LaAl2", "space_group": "Fd-3m", "share_of_atoms": 0.333, "formation_energy_eV_per_atom": -0.541, "structure_is_from": "the Materials Project"}], "energy_above_that_mixture_meV_per_atom": 29}, "structure": {"cell": {"a": 11.328, "b": 4.725, "c": 8.916, "beta": 112.72}, "sites": [["La", "2a", 0, 0, 0], ["La", "4i", 0.3229, 0, 0.3467], ["Ag", "4i", 0.4063, 0, 0.7353], ["Al", "4i", 0.0194, 0, 0.3604], ["Al", "4i", 0.2591, 0, 0.9241]], "relaxed_in": "r²SCAN", "before_relaxation": {"source": "a calculated one from the Alexandria database", "space_group": "C2/m", "cell": {"a": 11.15, "b": 4.679, "c": 9.005, "beta": 106.56}, "sites": [["La", "2a", 0, 0, 0], ["La", "4i", 0.3633, 0, 0.3113], ["Ag", "4i", 0.3381, 0, 0.6738], ["Al", "4i", 0.0908, 0, 0.4198], ["Al", "4i", 0.275, 0, 0.9364]]}}, "notes_on_the_results": {"notes": ["DFT reaches this structure both by itself and after a learned potential has taken the relaxation's first steps. No distortion of lower symmetry was looked for, except any that an order of spins or orbitals brings, so the crystal may be unstable against one.", "The crystal's relaxation moved far from the starting structure.", "No lower state came from starting with parallel or opposed spins."]}, "run_times": {"relaxation_and_ground_state": ["The learned potential PET-MAD, first guess at the structure, which DFT may not use (9 atoms): 12 s on 4 vCPUs (AMD EPYC).", "r²SCAN single point, 4 runs (9 atoms): from 8 s (180 k-points, light settings) to 23 s (50 k-points, spin-polarised) on 4 vCPUs (AMD EPYC), summing to 64 s.", "r²SCAN single point, 10 runs: from 5 s (9 atoms, 180 k-points, spin-polarised, light settings) to 29 s (18 atoms, 90 k-points, spin-polarised, light settings) on 16 vCPUs (AMD EPYC), summing to 2.2 min.", "r²SCAN relaxation, 6 runs (9 atoms): from 6 s (72 k-points, 3 steps) to 39 s (192 k-points, spin-polarised, 7 steps) on 16 vCPUs (AMD EPYC), summing to 1.9 min.", "r²SCAN single point with band energies (9 atoms, 240 k-points, bands at 298 k-points): 23 s on 16 vCPUs (AMD EPYC).", "Together these used 78 vCPU-minutes."]}}